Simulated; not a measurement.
{"material": "amorphous SiO₂/largely crystalline HfO₂ with an oxide layer of 50% Al and 50% Sn", "family": "dipole layers between amorphous silica and largely crystalline hafnia", "design": {"dopant": "Al", "codopant": "Sn", "share": 50}, "added_cations_1e14_per_cm2": {"Al": 3.63, "Sn": 3.63}, "method": "Learned potentials made this structure. NEP89 quenched the two films, and PET-MAD relaxed them, and then, with every mass set to 25 u, melted the middle of the stack at 5000 K, held it at 3200 K for 4.5 ps, cooled it to 1400 K in 9 ps and then to 100 K, and relaxed it. r²SCAN at 500 eV (PAW, Γ point, dipole correction) then relaxed it for up to 12 steps, towards 0.12 eV/Å. Atoms tagged 0 stayed where the potentials put them, and those tagged 2 moved as one body. The undoped stacks' and crystalline oxides' values were calculated beforehand in the DFT code, with the same PAW files. A threshold shift is the vacuum step of a blank, which is the same stack with a layer of HfO₂, less this stack's.", "check_against_measurements": "This method missed its check: for six elements, differences between mean shifts were 0.32 V off, where 0.25 was allowed and predicting no change gives 0.44. That supports a large change's direction, and not its size. The other quantities are unchecked. Measured with Al alone, in other stacks: +40 mV for each 10¹⁴/cm² (Suarez-Segovia et al., IEEE Electron Device Letters), and +0.12 V for 0.56 nm of its oxide (Zheng et al., IEEE Transactions on Electron Devices, 2022). No measured shift was compared for Sn.", "limits": "There is no silicon channel, gate metal or fixed charge, and the layer was put at the interface by hand. The potentials have no explicit long-range electrostatics. PET-MAD's energies favour large dipoles more than r²SCAN's do, so it probably exaggerates differences between layers. The slab's free faces can set its gap. The melt's height is fixed by an assumed volume for each oxide, which the added thickness mostly repeats.", "note": "This is one small glass. Its step scatters from glass to glass by 0.6 to 1.2 V, depending on the layer, so only the mean of many is a prediction. A state's shares are as the DFT code divides it among the atoms, and another division would give other shares.", "zero_of_the_shifts": "The blank only adds HfO₂ to HfO₂, which should shift nothing, yet its vacuum step lies 0.26 ± 0.05 V from that of the stack with no layer, for an unknown cause. So the zero of these shifts is unsure by about that much, and those from the blank were mostly more negative than the measured ones.", "threshold_shift_of_all_cells_V": {"mean": 0.034, "standard_error": 0.079, "cells": 118, "mean_from_the_stack_with_no_layer": 0.298}, "r2SCAN": {"vacuum_step_hafnia_less_silica_eV": -0.483, "slab_gap_eV": 0.843, "highest_filled_state_shares": {"O": 0.95, "Si": 0.0, "Hf": 0.05, "Sn": 0.0, "Al": 0.0}, "lowest_empty_state_shares": {"O": 0.53, "Si": 0.0, "Hf": 0.04, "Sn": 0.43, "Al": 0.0}, "threshold_shift_V": -1.207, "largest_force_left_eV_per_angstrom": 1.058, "dopants": {"Al": {"effective_coordination_number": 4.06, "oxygen_bond_angstrom": 1.79, "share_of_its_oxygens_on_Si": 0.47, "share_of_its_oxygens_on_Hf": 0.53}, "Sn": {"effective_coordination_number": 4.48, "oxygen_bond_angstrom": 2.03, "share_of_its_oxygens_on_Si": 0.24, "share_of_its_oxygens_on_Hf": 0.65}}, "Si_O_Si_bridges": 43, "oxygens_on_one_Si": 10, "O_O_bonds": 0}, "structure_from_the_learned_potentials": {"cell_angstrom": [10.5, 10.5, 29.0], "elements": "O O O O O O O O O Si O O Si Si O Si Si Si O O O O O O O Si O O O O O Si O O O O O O O O O O Si Si Si O Si O O O Si O O O Si Si O O Si Si Si O Si O Si Si O O Si O Si Si O Hf O O O O O O O Hf Hf O O O Hf Hf O Hf O O O Hf Hf O Hf O O O Hf O O O O O O Hf O O O O Hf O O Hf O Hf Hf O O O O Hf O Hf O O O O O Hf O Hf Hf O Hf Hf O Hf O Hf O O O Sn O Al Al O O O Sn Sn O O Al Al O O O O O O Sn O", "tags": "1001000100101011101011011101100011011110001100100000001011101111101100002221211212211121211222111111121212112122211111221221121112222212212221221111111111111111111111", "positions_angstrom": [[1.717, 2.659, 10.437], [7.977, 2.748, 6.987], [0.426, 9.484, 7.569], [3.266, 9.517, 12.756], [2.584, 2.646, 5.86], [4.185, 0.449, 6.321], [9.515, 9.741, 5.383], [1.785, 5.801, 10.13], [2.039, 4.202, 7.886], [7.746, 1.691, 8.183], [9.473, 9.148, 9.846], [6.371, 1.012, 7.726], [1.912, 1.281, 9.606], [0.568, 9.525, 5.943], [1.653, 4.314, 12.341], [5.185, 4.596, 9.649], [1.444, 5.818, 11.761], [9.56, 9.828, 8.357], [5.562, 0.252, 10.186], [1.297, 8.131, 5.446], [8.542, 6.213, 10.181], [2.966, 0.453, 10.498], [8.597, 4.931, 5.746], [8.259, 7.676, 12.429], [7.358, 2.114, 9.714], [1.268, 2.78, 12.038], [0.085, 3.268, 6.358], [10.369, 6.146, 11.998], [5.386, 4.986, 11.227], [8.351, 9.051, 7.602], [9.152, 0.88, 8.187], [5.559, 10.349, 6.979], [5.9, 1.282, 14.445], [2.276, 6.825, 12.718], [2.138, 6.81, 7.621], [10.155, 2.463, 12.216], [0.504, 0.52, 9.839], [5.744, 1.909, 11.944], [5.783, 6.698, 13.134], [9.245, 4.48, 8.329], [2.243, 1.184, 8.012], [7.773, 6.522, 7.697], [8.8, 6.315, 11.772], [2.893, 9.492, 11.196], [9.147, 3.828, 6.821], [1.614, 5.299, 5.563], [6.422, 0.845, 12.976], [8.038, 7.598, 5.36], [1.598, 0.23, 5.61], [6.657, 4.666, 8.956], [1.607, 3.85, 6.367], [4.051, 5.562, 8.879], [10.165, 6.702, 6.726], [6.602, 9.758, 5.839], [5.849, 1.824, 10.317], [1.216, 6.734, 6.286], [1.949, 1.738, 13.066], [9.94, 6.003, 16.034], [5.306, 9.198, 9.803], [2.69, 1.112, 6.442], [6.247, 5.165, 12.595], [1.386, 8.87, 11.038], [0.085, 9.791, 10.82], [3.882, 8.595, 10.311], [9.525, 1.155, 12.953], [8.066, 5.465, 8.877], [4.854, 2.97, 9.676], [10.1, 10.303, 12.243], [8.619, 6.443, 6.324], [5.19, 9.317, 8.211], [2.451, 5.576, 8.634], [8.099, 9.102, 5.99], [5.568, 4.02, 21.823], [4.099, 7.521, 23.21], [2.803, 2.274, 23.585], [4.761, 4.032, 19.247], [5.245, 9.27, 23.636], [3.871, 6.285, 18.503], [5.003, 0.606, 18.892], [8.098, 4.022, 21.633], [3.406, 2.295, 18.065], [6.685, 5.77, 22.114], [1.434, 2.273, 22.11], [1.932, 2.196, 20.042], [6.864, 2.315, 20.039], [3.336, 0.915, 15.39], [1.436, 9.272, 22.108], [0.234, 5.579, 17.732], [10.496, 2.27, 23.637], [2.969, 0.446, 19.256], [9.421, 9.387, 19.763], [2.804, 9.275, 23.583], [2.802, 5.776, 23.584], [4.098, 0.52, 23.213], [8.398, 3.995, 19.473], [1.927, 4.378, 17.594], [2.782, 3.921, 19.434], [1.351, 9.227, 14.668], [9.695, 3.752, 17.771], [6.461, 7.675, 18.304], [4.706, 10.02, 15.074], [2.848, 7.522, 21.626], [1.567, 9.315, 19.979], [5.243, 5.77, 23.635], [6.004, 6.022, 16.261], [8.053, 5.773, 23.589], [7.006, 4.113, 18.03], [5.67, 2.424, 18.282], [0.318, 4.023, 21.824], [6.888, 9.458, 19.893], [0.319, 7.523, 21.823], [10.497, 9.272, 23.636], [9.349, 7.522, 23.216], [6.085, 9.716, 13.132], [1.044, 2.288, 15.938], [5.759, 5.734, 18.306], [9.366, 5.876, 19.23], [0.286, 9.338, 18.257], [4.097, 4.02, 23.214], [8.099, 0.522, 21.631], [5.492, 9.672, 16.722], [8.055, 2.274, 23.59], [8.1, 7.521, 21.631], [2.922, 3.103, 16.282], [1.685, 5.64, 20.0], [6.686, 2.272, 22.115], [3.991, 8.95, 19.226], [7.844, 5.108, 12.374], [5.81, 4.266, 13.871], [2.848, 0.522, 21.627], [5.57, 0.522, 21.823], [9.351, 0.521, 23.214], [0.32, 0.522, 21.819], [1.434, 5.774, 22.11], [2.656, 7.473, 19.454], [5.245, 2.271, 23.64], [6.686, 9.272, 22.113], [8.371, 0.74, 19.457], [5.572, 7.521, 21.822], [9.348, 4.021, 23.217], [8.054, 9.274, 23.588], [8.153, 7.7, 19.438], [2.846, 4.022, 21.629], [10.496, 5.772, 23.638], [9.875, 0.954, 14.526], [9.3, 2.158, 16.591], [8.038, 2.931, 15.302], [6.329, 2.983, 15.081], [5.584, 9.351, 18.553], [7.96, 1.087, 12.699], [9.116, 8.115, 17.619], [3.243, 4.779, 15.17], [8.492, 7.38, 15.759], [4.641, 6.094, 14.906], [9.417, 2.305, 19.906], [6.365, 8.308, 10.593], [2.454, 8.251, 13.724], [6.603, 8.18, 12.31], [1.92, 10.398, 17.703], [9.766, 0.53, 17.688], [1.207, 7.465, 18.03], [7.478, 1.48, 17.721], [3.9, 8.003, 14.806], [6.946, 5.825, 20.022], [1.418, 0.688, 14.746], [5.103, 3.012, 16.326]]}, "structure_after_r2SCAN": {"cell_angstrom": [10.5, 10.5, 29.0], "elements": "O O O O O O O O O Si O O Si Si O Si Si Si O O O O O O O Si O O O O O Si O O O O O O O O O O Si Si Si O Si O O O Si O O O Si Si O O Si Si Si O Si O Si Si O O Si O Si Si O Hf O O O O O O O Hf Hf O O O Hf Hf O Hf O O O Hf Hf O Hf O O O Hf O O O O O O Hf O O O O Hf O O Hf O Hf Hf O O O O Hf O Hf O O O O O Hf O Hf Hf O Hf Hf O Hf O Hf O O O Sn O Al Al O O O Sn Sn O O Al Al O O O O O O Sn O", "tags": "1001000100101011101011011101100011011110001100100000001011101111101100002221211212211121211222111111121212112122211111221221121112222212212221221111111111111111111111", "positions_angstrom": [[1.816, 2.731, 10.403], [7.977, 2.748, 6.987], [0.426, 9.484, 7.569], [3.297, 9.643, 12.78], [2.584, 2.646, 5.86], [4.185, 0.449, 6.321], [9.515, 9.741, 5.383], [1.818, 5.835, 10.132], [2.039, 4.202, 7.886], [7.746, 1.691, 8.183], [9.539, 9.189, 9.863], [6.371, 1.012, 7.726], [1.966, 1.334, 9.598], [0.568, 9.525, 5.943], [1.732, 4.374, 12.35], [5.175, 4.599, 9.594], [1.484, 5.866, 11.751], [9.56, 9.828, 8.357], [5.625, 0.289, 10.192], [1.297, 8.131, 5.446], [8.536, 6.284, 10.154], [3.048, 0.492, 10.449], [8.597, 4.931, 5.746], [8.337, 7.732, 12.464], [7.374, 2.158, 9.696], [1.344, 2.849, 11.988], [0.085, 3.268, 6.358], [10.399, 6.154, 11.94], [5.362, 5.018, 11.155], [8.351, 9.051, 7.602], [9.152, 0.88, 8.187], [5.559, 10.349, 6.979], [6.045, 1.397, 14.329], [2.261, 6.923, 12.719], [2.138, 6.81, 7.621], [10.227, 2.55, 12.142], [0.552, 0.604, 9.869], [5.779, 2.011, 11.887], [5.834, 6.828, 12.927], [9.245, 4.48, 8.329], [2.243, 1.184, 8.012], [7.773, 6.522, 7.697], [8.842, 6.376, 11.738], [2.976, 9.564, 11.198], [9.147, 3.828, 6.821], [1.614, 5.299, 5.563], [6.537, 0.947, 12.855], [8.038, 7.598, 5.36], [1.598, 0.23, 5.61], [6.657, 4.666, 8.956], [1.607, 3.85, 6.367], [4.051, 5.562, 8.879], [10.165, 6.702, 6.726], [6.602, 9.758, 5.839], [5.861, 1.873, 10.264], [1.216, 6.734, 6.286], [1.999, 1.767, 12.985], [9.747, 6.195, 15.785], [5.387, 9.237, 9.79], [2.69, 1.112, 6.442], [6.281, 5.264, 12.444], [1.479, 8.933, 11.021], [0.165, 9.846, 10.81], [4.021, 8.626, 10.43], [9.611, 1.234, 12.866], [8.066, 5.465, 8.877], [4.843, 2.978, 9.608], [10.216, 10.351, 12.253], [8.619, 6.443, 6.324], [5.19, 9.317, 8.211], [2.451, 5.576, 8.634], [8.099, 9.102, 5.99], [5.626, 4.247, 21.468], [4.156, 7.747, 22.856], [2.86, 2.5, 23.23], [4.816, 4.243, 18.934], [5.302, 9.497, 23.281], [3.945, 6.536, 18.078], [5.072, 0.794, 18.542], [8.155, 4.248, 21.278], [3.484, 2.498, 17.784], [6.742, 5.997, 21.759], [1.491, 2.5, 21.756], [1.948, 2.396, 19.675], [6.96, 2.558, 19.67], [3.468, 1.132, 15.185], [1.493, 9.499, 21.753], [0.309, 5.762, 17.464], [10.554, 2.497, 23.282], [3.025, 0.658, 18.917], [9.518, 9.554, 19.395], [2.861, 9.502, 23.228], [2.859, 6.003, 23.229], [4.156, 0.747, 22.858], [8.459, 4.16, 19.156], [1.972, 4.564, 17.285], [2.821, 4.106, 19.122], [1.402, 9.332, 14.702], [9.761, 3.972, 17.46], [6.667, 7.791, 17.855], [4.756, 10.171, 14.81], [2.906, 7.749, 21.271], [1.64, 9.54, 19.565], [5.3, 5.996, 23.281], [6.323, 6.326, 15.829], [8.11, 6.0, 23.235], [7.085, 4.363, 17.681], [5.731, 2.612, 17.97], [0.376, 4.25, 21.469], [6.942, 9.613, 19.512], [0.377, 7.749, 21.468], [10.554, 9.499, 23.281], [9.406, 7.748, 22.861], [6.149, 9.821, 13.004], [1.116, 2.501, 15.711], [5.803, 5.874, 18.072], [9.387, 6.141, 18.873], [0.376, 9.556, 17.855], [4.154, 4.246, 22.859], [8.156, 0.749, 21.276], [5.665, 9.776, 16.396], [8.112, 2.5, 23.236], [8.157, 7.748, 21.277], [3.0, 3.292, 15.997], [1.699, 5.853, 19.587], [6.743, 2.499, 21.761], [4.064, 9.142, 18.845], [7.873, 5.166, 12.302], [5.792, 4.427, 13.734], [2.905, 0.749, 21.272], [5.628, 0.749, 21.469], [9.408, 0.747, 22.86], [0.377, 0.749, 21.465], [1.491, 6.0, 21.755], [2.708, 7.685, 19.077], [5.302, 2.498, 23.286], [6.744, 9.498, 21.758], [8.463, 0.934, 19.115], [5.63, 7.748, 21.468], [9.406, 4.248, 22.862], [8.111, 9.501, 23.234], [8.26, 7.943, 19.2], [2.903, 4.249, 21.274], [10.553, 5.999, 23.283], [9.914, 1.079, 14.462], [9.381, 2.354, 16.249], [8.139, 3.183, 14.972], [6.426, 3.135, 14.855], [5.657, 9.557, 18.197], [8.06, 1.127, 12.509], [9.028, 8.52, 17.186], [3.31, 5.022, 14.996], [8.1, 7.19, 16.061], [4.725, 6.243, 14.61], [9.477, 2.503, 19.568], [6.539, 8.39, 10.489], [2.464, 8.351, 13.717], [6.718, 8.29, 12.194], [1.985, 10.638, 17.286], [9.846, 0.764, 17.402], [1.226, 7.667, 17.635], [7.558, 1.713, 17.366], [3.971, 8.108, 14.709], [6.954, 6.075, 19.69], [1.504, 0.794, 14.716], [5.188, 3.269, 16.069]]}, "run_times": ["melt and quench of 2 cells with the learned potential PET-MAD, 64 runs (166 atoms): 2,218 to 4,771 s each on 4 vCPUs (AMD EPYC, Intel Xeon).", "r²SCAN relaxation, 128 runs (166 atoms): 93 to 1,556 s each on 16 vCPUs (AMD EPYC, Intel Xeon).", "HSE06 single point, 4 runs (166 atoms): 420 to 564 s each on 16 vCPUs (AMD EPYC)."]}